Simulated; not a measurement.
{"formula": "RbNa2As", "space_group": "Pmmn", "property": "orbital make-up of the electronic states", "method": {"name": "r²SCAN+rVV10, with Löwdin's projections of the states", "program": "our DFT code", "known_error": "In our tests on 61 crystals, our DFT code and VASP agreed within 0.05 eV on a centre and 1 point on a share nine times in ten, but another choice of orbitals often changes a share by 10 to 60% of itself, and typically moves a centre by 0.1 eV, or by 0.3 for an early metal's d and 0.7 for a metal's p."}, "notes": ["Our DFT code projects the states on free atoms' orbitals, made orthogonal by Löwdin's method, and our own script averages over energy, so counts and shares are approximate.", "A shell's centre is the mean energy of the middle 80% of its filled states, over all its element's atoms, and its marks are the means around their 10% and 90% points. Its count includes its share of the bonds, so a formally empty shell has one too.", "Energies are from the valence-band top, and states are counted down to −17 eV. A shell may have gaps between its marks, so its centre is a mean and needn't be a level. Weight in a distant band can pull a mark far out, and the centre too.", "The shares of the highest filled and the lowest empty state are means over any states that are degenerate with them. Those within 0.3 eV can differ, since a flatter band nearby can outweigh that state.", "These states are calculated without spin–orbit coupling, which would split Rb 4p."], "caution": "Some of these results are doubtful; see the notes after them.", "values": {"filled_shells": {"Rb 4p": {"electrons_per_atom": 6.0, "centre_eV": -11.99, "lower_mark_eV": -12.1, "upper_mark_eV": -11.9}, "As 4s": {"electrons_per_atom": 1.8, "centre_eV": -8.81, "lower_mark_eV": -8.9, "upper_mark_eV": -8.5}, "As 4p": {"electrons_per_atom": 4.7, "centre_eV": -0.66, "lower_mark_eV": -1.5, "upper_mark_eV": -0.2}}, "shares_within_0.3_eV_of_the_valence_band_top_percent": {"As 4p": 93, "the rest": 6}, "shares_within_0.3_eV_of_the_conduction_band_bottom_percent": {"As 4s": 20, "As 4p": 13, "the rest": 67}, "shares_of_the_highest_filled_state_percent": {"As 4p": 97, "the rest": 3}, "shares_of_the_lowest_empty_state_percent": {"As 4s": 24, "As 4p": 1, "the rest": 76}}, "structure": {"origin_choice": 2, "cell": {"a": 5.054, "b": 6.829, "c": 7.207}, "sites": [["Rb", "2a", 0.25, 0.25, 0.0735], ["Na", "4e", 0.25, 0.0294, 0.6123], ["As", "2b", 0.25, 0.75, 0.2953]], "relaxed_in": "r²SCAN+rVV10", "starting_structure": "a calculated one from the Alexandria database"}, "ground_state": {"method": "r²SCAN+rVV10", "program": "our DFT code", "energy_above_hull_meV_per_atom": 13, "magnetic_order": "none"}, "notes_on_the_results": {"notes": ["The highest energy at which Rb 4p holds most of the states is −11.80 eV, and the next band begins 2.75 eV above that.", "At the conduction-band bottom the band is so light that few k-points lie near it, so the shares within 0.3 eV of it may be off by 10 points.", "The rest of the states lies in shells that aren't named, such as most elements' outer s, or in no orbital, as between the atoms. At the conduction-band bottom it is so large that the named shells are a poor description. Most metals' empty p shells aren't projected on, so their neighbours' counts and shares take in part of that weight.", "The remaining notes are on the crystal's structure and ground state.", "Learned potentials relaxed some other structures of this formula and put them higher, and DFT didn't calculate them, so one may still be lower.", "In r²SCAN+rVV10, a gap as narrow as this crystal's is often half the real one, or less."]}, "run_times": {"this_property": ["Our DFT code, r²SCAN+rVV10 single point with density of states (8 atoms, 120 k-points, 704-point k-mesh for the density of states): 8 s on 16 vCPUs (AMD EPYC)."]}}